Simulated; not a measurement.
{"material": "amorphous As₂₂Ge₅Se₅₁S₂₂", "family": "infrared chalcogenide glasses", "design": {"base": "Se", "second": "Ge", "second_percent": 5, "third": "S", "third_percent": 22, "fourth": "As", "fourth_percent": 22}, "nominal_atomic_percent": {"As": 22.0, "Ge": 5.0, "S": 22.0, "Se": 51.0}, "method": "One cell of this glass, which learned potentials quenched from the melt and DFT then relaxed. One cell's values scatter about the glass's. The melts were cooled under a load, which was chosen to bring six trial glasses near their measured densities. So fast a quench leaves more disorder than a real glass has, and the composition may really crystallise or unmix. VASP then calculated the cells in r²SCAN+rVV10 at one k-point, without spin. A cell counts as relaxed if no force is over 0.15 eV/Å. A learned potential proposes how the ions follow a strain or a field, and directions in which it slides are pinned. That can leave one cell's modulus a fifth too high. The moduli are Voigt's averages, an upper bound. Neighbours are counted within 0.4 Å of the sum of their covalent radii but not across four-membered rings, and their means are over the atoms. The mean bond length averages each kind of bond's median. The formation energy is from the elements' crystals and molecules, whose runs had their own cutoff and k-meshes, with no correction. The electrons' responses are plain r²SCAN's. The spectrum is of independent electrons on a finer mesh, with the empty bands raised by HSE06's shift. Tauc's line is fitted where α is 100,000 to 400,000 per cm. The index is at 1550 nm, from that spectrum alone. The index leaves out the defects' absorption, below the Tauc gap or under 0.25 eV in r²SCAN. A nearly gapless cell's index can be a fifth from the others'.", "check_against_measurements": {"summary": "Against measurements on chalcogenide films and glasses, this method's mean error, and its root-mean-square error in a change, were: density 3% low and 4% (32 cases, and 1 with no value); Young's modulus 14% low and 20% (32 cases); index 7% high and 11% (18 cases); dielectric constant κ 4% high and 24% (8 cases, and 2 with no value); Tauc gap 22% low and 29% (27 cases). Over amorphous materials of all sorts, they were 1% high and 2% for 50 bond lengths, and 1% high and 13% for 53 coordination numbers. Between like materials the Tauc gap did no better than predicting no change. There were too few cases to judge dielectric constant κ. No formation energy or thermal conductivity was compared.", "properties": {"density": {"bar": "met", "least_change_taken_as_resolved": "10%"}, "Young's modulus": {"bar": "missed, with an error in a change of 20%, against a bar of 13% and 44% for predicting no change", "least_change_taken_as_resolved": "22%"}, "refractive index": {"bar": "missed, with an error in a change of 11%, against a bar of 3.5% and 22% for predicting no change", "least_change_taken_as_resolved": "13%"}, "mean bond length": {"bar": "missed, with an error in a change of 2.7% among films, against a bar of 2% and 22% for predicting no change", "least_change_taken_as_resolved": "4%"}, "mean coordination number": {"bar": "missed, with an error in a change of 13% (15% among films), against a bar of 10% and 69% for predicting no change", "least_change_taken_as_resolved": "17%"}}, "failed": {"Tauc gap, between like materials": "an error in a change of 29%, against a bar of 9% and 24% for predicting no change"}}, "atoms_in_the_cell": {"As": 22, "Ge": 5, "S": 22, "Se": 51}, "density_g_per_cm3": 3.848, "youngs_modulus_gpa": 15.413, "mean_coordination": 2.32, "mean_bond_length_angstrom": 2.347, "formation_energy_ev_per_atom": -0.029, "bulk_modulus_gpa": 12.71, "shear_modulus_gpa": 5.938, "failures": [], "structure_from_the_learned_potential": {"cubic_cell_side_angstrom": 14.143, "positions_angstrom": {"As": [[12.358, 1.037, 2.768], [6.635, 0.593, 6.2], [11.16, 11.82, 3.029], [1.644, 11.851, 10.512], [10.924, 8.964, 8.99], [0.247, 5.25, 2.366], [6.038, 6.547, 8.363], [6.553, 6.543, 2.591], [6.355, 0.109, 12.046], [9.782, 9.863, 0.762], [12.72, 1.591, 7.551], [6.274, 13.267, 9.079], [2.152, 8.502, 6.888], [2.958, 10.387, 1.644], [7.549, 11.849, 3.968], [2.404, 4.156, 0.267], [10.532, 4.647, 13.512], [0.431, 12.371, 6.635], [8.748, 2.858, 7.395], [13.217, 8.353, 8.162], [2.171, 13.998, 5.776], [7.757, 10.221, 9.675]], "Ge": [[7.761, 12.643, 0.679], [9.187, 11.487, 11.913], [11.093, 3.87, 9.622], [4.05, 8.144, 4.322], [0.628, 2.569, 4.741]], "S": [[11.718, 5.756, 10.617], [13.096, 6.304, 5.189], [10.654, 4.11, 7.455], [12.638, 6.387, 7.142], [9.542, 11.958, 9.788], [4.917, 6.104, 4.091], [8.012, 12.961, 5.866], [0.355, 0.246, 0.12], [5.459, 6.13, 0.574], [7.021, 10.96, 11.697], [11.01, 3.975, 1.459], [4.9, 13.897, 7.417], [12.799, 11.259, 14.055], [7.58, 10.415, 0.768], [6.857, 5.236, 13.529], [2.677, 6.436, 7.771], [4.696, 13.512, 10.713], [8.361, 13.504, 2.625], [5.349, 3.162, 4.919], [12.949, 10.628, 3.791], [1.185, 0.579, 3.881], [6.161, 11.117, 8.39]], "Se": [[0.999, 0.016, 10.713], [3.312, 12.051, 4.731], [12.834, 2.302, 9.847], [10.258, 1.897, 1.735], [12.719, 4.738, 12.41], [6.762, 3.074, 13.934], [9.412, 7.777, 7.547], [5.992, 7.997, 10.317], [3.917, 10.797, 13.64], [9.129, 2.37, 5.055], [0.061, 3.544, 0.636], [9.635, 0.681, 7.992], [1.572, 6.354, 11.378], [9.315, 0.833, 10.353], [2.023, 0.363, 12.825], [1.958, 4.257, 3.765], [1.049, 5.851, 9.14], [2.165, 11.596, 8.182], [4.482, 9.023, 6.489], [11.259, 6.8, 0.122], [9.536, 10.516, 4.288], [2.663, 4.34, 12.048], [1.911, 6.407, 1.006], [7.451, 4.306, 2.707], [9.01, 4.643, 4.46], [10.281, 9.508, 12.54], [3.942, 3.357, 6.613], [5.664, 13.594, 0.133], [0.138, 12.415, 1.082], [0.817, 2.486, 7.099], [12.713, 8.747, 2.667], [1.717, 8.045, 4.511], [11.467, 7.221, 3.953], [13.98, 9.868, 12.818], [9.34, 7.565, 1.328], [8.347, 6.302, 9.068], [5.336, 2.286, 12.181], [9.565, 13.284, 13.411], [11.856, 10.04, 7.099], [4.976, 9.349, 2.541], [5.128, 2.821, 8.584], [12.498, 2.939, 4.225], [3.41, 12.617, 2.443], [5.325, 1.05, 4.247], [11.553, 13.699, 4.505], [13.227, 13.473, 8.277], [3.946, 9.242, 10.447], [5.3, 4.833, 9.839], [9.062, 3.147, 10.676], [3.15, 8.744, 12.544], [13.667, 10.686, 10.651]]}}, "structure_relaxed_by_dft": {"cubic_cell_side_angstrom": 14.277, "positions_angstrom": {"As": [[12.403, 1.075, 2.714], [6.739, 0.63, 6.285], [11.22, 11.961, 3.057], [1.69, 11.999, 10.638], [11.099, 9.132, 9.052], [0.304, 5.213, 2.433], [6.273, 6.702, 8.618], [6.612, 6.493, 2.65], [6.398, 0.196, 12.171], [9.812, 9.958, 0.711], [12.869, 1.545, 7.572], [6.33, 13.393, 9.163], [2.115, 8.619, 6.916], [3.017, 10.48, 1.694], [7.587, 11.983, 4.021], [2.434, 4.2, 0.244], [10.628, 4.754, 13.594], [0.534, 12.408, 6.748], [8.864, 2.869, 7.447], [13.386, 8.444, 8.145], [2.205, 14.069, 5.799], [7.764, 10.337, 9.792]], "Ge": [[7.781, 12.729, 0.678], [9.244, 11.616, 12.016], [11.227, 3.874, 9.665], [4.055, 8.148, 4.338], [0.648, 2.489, 4.747]], "S": [[11.864, 5.783, 10.651], [13.193, 6.343, 5.249], [10.797, 4.094, 7.485], [12.708, 6.475, 7.2], [9.625, 12.058, 9.886], [4.912, 6.099, 4.084], [8.114, 13.132, 5.892], [0.316, 0.199, 0.077], [5.557, 6.186, 0.579], [7.057, 11.136, 11.802], [11.059, 4.061, 1.424], [4.993, 14.064, 7.493], [12.921, 11.352, 14.103], [7.596, 10.496, 0.774], [6.93, 5.263, 13.69], [2.685, 6.623, 7.939], [4.765, 13.733, 10.792], [8.342, 13.625, 2.641], [5.44, 3.234, 5.108], [13.01, 10.757, 3.83], [1.174, 0.466, 3.907], [6.142, 11.225, 8.522]], "Se": [[1.031, 0.029, 10.822], [3.458, 12.182, 4.77], [12.934, 2.262, 9.89], [10.288, 1.999, 1.759], [12.824, 4.832, 12.461], [6.766, 3.099, 14.139], [9.582, 7.764, 7.759], [6.037, 8.15, 10.584], [3.946, 10.866, 13.795], [9.264, 2.365, 5.081], [0.072, 3.598, 0.641], [9.696, 0.649, 8.047], [1.516, 6.44, 11.469], [9.429, 0.826, 10.414], [2.018, 0.361, 12.953], [2.042, 4.142, 3.799], [1.03, 5.917, 9.243], [2.317, 11.755, 8.335], [4.476, 9.045, 6.503], [11.366, 6.894, 0.104], [9.617, 10.667, 4.332], [2.785, 4.533, 12.196], [1.95, 6.42, 1.099], [7.488, 4.229, 2.746], [9.143, 4.613, 4.417], [10.292, 9.59, 12.615], [3.985, 3.469, 6.742], [5.694, 13.686, 0.088], [0.133, 12.485, 1.005], [0.807, 2.486, 7.119], [12.835, 8.854, 2.72], [1.72, 8.045, 4.529], [11.603, 7.32, 4.001], [14.082, 9.961, 12.821], [9.449, 7.648, 1.317], [8.534, 6.407, 9.39], [5.327, 2.338, 12.368], [9.615, 13.375, 13.579], [11.979, 10.087, 7.081], [4.997, 9.347, 2.554], [5.185, 2.966, 8.728], [12.659, 2.935, 4.229], [3.55, 12.719, 2.472], [5.359, 1.141, 4.382], [11.612, 13.881, 4.476], [13.387, 13.546, 8.322], [3.948, 9.338, 10.634], [5.285, 4.989, 9.954], [9.161, 3.156, 10.668], [3.114, 8.832, 12.72], [13.843, 10.821, 10.662]]}}, "run_times": ["melt and quench on a learned NEP in LAMMPS, and an anneal on PET-MAD-S 1.6, 6 runs (100 atoms): 1,164 to 1,824 s each on 4 vCPUs (AMD EPYC).", "r²SCAN+rVV10 relaxation in VASP, 6 runs (100 atoms): 330 to 3,614 s each on 16 vCPUs (AMD EPYC, Intel Xeon).", "r²SCAN response to a field in VASP, 3 runs (100 atoms): 2,014 to 2,314 s each on 16 vCPUs (AMD EPYC).", "r²SCAN+rVV10 force constants in VASP, 3 runs (100 atoms): 686 to 821 s each on 16 vCPUs (AMD EPYC, Intel Xeon).", "r²SCAN+rVV10 elastic constants in VASP, 5 runs (100 atoms): 675 to 1,625 s each on 16 vCPUs (AMD EPYC).", "HSE06 levels in VASP, 4 runs (100 atoms): 236 to 251 s each on 16 vCPUs (AMD EPYC).", "r²SCAN optical spectrum in VASP, 4 runs (100 atoms): 479 to 928 s each on 16 vCPUs (AMD EPYC).", "r²SCAN+rVV10 elastic constants in VASP, with no result: 733 s on 16 vCPUs (AMD EPYC).", "r²SCAN response to a field in VASP, with no result: 111 s on 16 vCPUs (AMD EPYC)."]}